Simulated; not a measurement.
{"material": "CoSi₂ on InAlP₂(110)", "family": "semiconductors under one contact", "design": {"semiconductor": "InAlP2", "face": "(110)", "contact": "CoSi2"}, "name": "CoSi₂ on InAlP₂(110)", "semiconductor": "InAlP2", "semiconductor_face": "(110)", "contact": "CoSi2", "contact_structure": "fluorite type", "contact_space_group": "Fm-3m", "spin": "none, so any magnetic order is left out", "terminating_element": null, "segregated_element": null, "method": "Periodic cells of alternating semiconductor and contact, each with two interfaces and its own orientation of the contact, which takes the strain. The learned potential PET-MAD chose each cell's endings and arrangement. Our DFT code then relaxed all but the semiconductor's middle in r²SCAN (PAW, 480 eV). A barrier joins r²SCAN's Fermi level to the bulk's HSE06 band edges through the electrostatic potential in that middle, with spin–orbit coupling in the valence edge. It and the interface energy are means of the cell's two interfaces. The interface energy is against the bulk semiconductor and the strained contact, whose strain energy is the learned potential's, at the chemical potentials given, which are in the middle of any range that is left free, and against the pure element for any added atoms. That with no reservoir has each cell at the potentials that favour it least, of those that the two crystals allow with the difference between the two mixed elements held as given. A relaxation has settled once its forces are under 0.12 eV/Å and the next step promises under 0.03 eV, or once they are under 0.35 eV/Å and two steps have gained under 0.03 eV.", "check_against_measurements": {"summary": "The calculated electron barriers were compared with 84 published values, for cleanly laid metals and a few silicides on 16 semiconductors, and their difference between two semiconductors under one contact was 0.42 eV off (root mean square), or 0.38 eV without two partly finished cases. Diamond, SiC, GaN and ZnO were then set aside, as their barriers had been 0.6 to 1.2 eV off in separate checks of changing the contact, and on the other eleven it was 0.30 eV off, against 0.58 eV for predicting none, with barriers that were 0.16 eV too low on average, and nearly 0.4 eV on ZnS, ZnTe and CdTe. The difference between two contacts on one III–V crystal was worse than predicting none, and so was that between two nitrides or other such compounds on Si or Ge. On Ge, counting a later comparison, six of the seven contacts that were calculated under 0.35 eV measure 0.49 to 0.60. The ordered alloys, InAs, GaSb, AlSb, AlP, BP, BAs, BeTe, CdSe, the polar faces of CdS, compound contacts on any of these but Si and Ge, hole barriers, interface energies and the effect of changing the face are unchecked.", "properties": {"electron barrier": {"bar": "missed, with an error in a change of 0.42 eV, against a bar of 0.40 and 1.50 for predicting no change, once two partly finished cases are counted", "least_change_taken_as_resolved": "0.45 eV"}}, "failed": {"a barrier's change between two contacts on one III–V crystal": "an error in a change of 0.22 eV, against a bar of 0.40 and 0.17 for predicting no change", "a barrier's change between two nitrides or other such compounds on Si or Ge": "an error in a change of 0.36 eV, against a bar of 0.40 and 0.26 for predicting no change"}}, "notes": ["with one cell, the barrier is that of the arrangement found, and another search could give a different one", "every interface is clean and at 0 K; the search lets the outer 3 to 4 Å of each crystal mix, which for a reactive metal can take up most or all of the contact, as that may be only 11 Å thick", "the search is short and can miss the lowest arrangement, and the barriers have no image lowering or band bending", "the k-mesh is shifted to leave out the zone's centre, so states at a band's very edge aren't sampled; a negative barrier means that the Fermi level lies in the band, and its size is rough", "VASP supplied the band edges' small steps from the k-mesh to the true extrema, and the spin–orbit shift", "the two mixed elements' chemical potentials differ as the energies of formation of InP and AlP do, or as nearly as the contact allows", "InAlP₂ is an ordered crystal, which stands for the alloy with equal parts"], "electron_barrier_eV": 1.36, "hole_barrier_eV": 0.87, "hse06_band_gap_eV": 2.23, "interface_energy_J_per_m2": 1.5, "interface_energy_with_no_reservoir_J_per_m2": 1.88, "values_are": "means over the cells", "cells_without_a_result": 0, "barrier_standard_error_eV": 0.14, "barrier_standard_error_is": "from the 0.14 eV by which such a contact's cells usually scatter", "chemical_potentials_against_the_elements_eV": {"In": -0.36, "Al": -1.1, "P": -0.36, "Co": -0.62, "Si": -0.31}, "cells": [{"contact_face": "(100)", "contact_strains_percent": [6.8, 1.0], "area_angstrom2": 91.3, "formula": "Al28Co36In25P55Si60", "electron_barrier_eV": 1.36, "hole_barrier_eV": 0.87, "interface_energy_J_per_m2": 1.5, "rough_electron_barriers_at_the_semiconductors_upper_and_lower_faces_from_the_field_in_its_middle_eV": [1.46, 1.25], "k_mesh": [4, 2, 1], "largest_force_eV_per_angstrom": 0.056, "relaxation_settled": true, "thickest_mixed_layer_angstrom": 0.0, "contact_atoms": 96, "contact_atoms_over_3.6_angstrom_from_the_semiconductors": 62, "structure_from_the_learned_potential": {"lattice_angstrom": [[8.024, 0.0, 0.0], [0.0, 11.384, 0.0], [2.012, -5.597, 40.279]], "species": ["Co", "Co", "Co", "Co", "Co", "Co", "Si", "Si", "Si", "Si", "Si", "Si", "Si", "Si", "Si", "Si", "Si", "Si", "Co", "Co", "Co", "Co", "Co", "Co", "P", "P", "P", "P", "Al", "Al", "Al", "Al", "In", "In", "P", "P", "P", "P", "In", "In", "P", "P", "Al", "Al", "P", "Al", "Al", "P", "In", "In", "In", "In", "P", "P", "P", "P", "Al", "P", "Al", "P", "Al", "P", "Al", "P", "In", "In", "In", "In", "P", "P", "P", "P", "Al", "P", "Al", "P", "Al", "P", "Al", "P", "In", "In", "In", "In", "P", "P", "P", "P", "Al", "P", "Al", "P", "Al", "P", "Al", "P", "In", "In", "In", "In", "P", "P", "P", "P", "Al", "P", "Al", "P", "Al", "P", "Al", "P", "P", "P", "P", "P", "In", "In", "In", "In", "Al", "Al", "P", "P", "Al", "Al", "In", "P", "P", "P", "P", "P", "Co", "Co", "Co", "Co", "Co", "Co", "Si", "Si", "Si", "Si", "Si", "Si", "Si", "Si", "Si", "Si", "Si", "Si", "Co", "Co", "Co", "Co", "Co", "Co", "Si", "Si", "Si", "Si", "Si", "Si", "Si", "Si", "Si", "Si", "Si", "Si", "Co", "Co", "Co", "Co", "Co", "Co", "Si", "Si", "Si", "Si", "Si", "Si", "Si", "Si", "Si", "Si", "Si", "Si", "Co", "Co", "Co", "Co", "Co", "Co", "Si", "Si", "Si", "Si", "Si", "Si", "Si", "Si", "Si", "Si", "Si", "Si"], "cartesian_positions_angstrom": [[4.01, 5.6, -17.852], [8.025, 5.599, -17.851], [8.023, 9.292, -17.809], [4.018, 9.292, -17.809], [4.006, 1.746, -17.789], [0.016, 1.746, -17.788], [6.023, 1.779, -16.635], [2.013, 1.858, -16.621], [6.02, 5.583, -16.586], [2.008, 5.597, -16.569], [2.009, 9.364, -16.508], [6.022, 9.345, -16.503], [4.015, 7.441, -16.508], [8.024, 7.441, -16.507], [4.006, 3.701, -16.52], [0.026, 3.701, -16.52], [8.022, 11.158, -16.482], [4.027, 11.158, -16.482], [2.011, 11.375, -15.389], [6.026, 3.665, -15.373], [6.023, 11.329, -15.356], [2.016, 3.699, -15.33], [2.008, 7.486, -15.131], [6.018, 7.477, -15.118], [4.003, 7.15, -14.194], [8.033, 7.15, -14.193], [2.021, 1.815, -14.116], [6.032, 1.808, -14.108], [4.269, 4.767, -14.106], [7.786, 4.765, -14.105], [4.016, 0.33, -13.879], [8.04, 0.33, -13.879], [6.026, 8.617, -12.486], [2.013, 8.599, -12.476], [4.018, 10.203, -12.055], [8.037, 10.204, -12.054], [8.01, 4.25, -11.813], [4.043, 4.252, -11.814], [2.014, 2.777, -11.753], [6.024, 2.712, -11.715], [2.012, 7.093, -10.277], [6.025, 7.111, -10.277], [8.022, 5.815, -10.069], [4.025, 5.816, -10.069], [2.014, 1.173, -9.856], [4.011, 11.28, -9.942], [0.015, 11.28, -9.942], [6.026, 1.138, -9.815], [2.01, 8.464, -8.104], [6.022, 8.476, -8.101], [2.01, 2.902, -7.989], [6.021, 2.905, -7.984], [4.016, 4.472, -8.056], [0.004, 4.471, -8.055], [0.011, 10.003, -7.964], [4.01, 10.002, -7.963], [0.0, 0.0, -6.018], [6.018, 6.986, -6.018], [0.0, 5.692, -6.018], [6.018, 1.294, -6.018], [4.012, 0.0, -6.018], [2.006, 6.986, -6.018], [4.012, 5.692, -6.018], [2.006, 1.294, -6.018], [6.018, 8.538, -4.012], [6.018, 2.846, -4.012], [2.006, 8.538, -4.012], [2.006, 2.846, -4.012], [0.0, 10.09, -4.012], [0.0, 4.398, -4.012], [4.012, 10.09, -4.012], [4.012, 4.398, -4.012], [0.0, 0.0, -2.006], [6.018, 6.986, -2.006], [0.0, 5.692, -2.006], [6.018, 1.294, -2.006], [4.012, 0.0, -2.006], [2.006, 6.986, -2.006], [4.012, 5.692, -2.006], [2.006, 1.294, -2.006], [6.018, 8.538, 0.0], [6.018, 2.846, 0.0], [2.006, 8.538, 0.0], [2.006, 2.846, 0.0], [0.0, 10.09, 0.0], [0.0, 4.398, 0.0], [4.012, 10.09, 0.0], [4.012, 4.398, 0.0], [0.0, 0.0, 2.006], [6.018, 6.986, 2.006], [0.0, 5.692, 2.006], [6.018, 1.294, 2.006], [4.012, 0.0, 2.006], [2.006, 6.986, 2.006], [4.012, 5.692, 2.006], [2.006, 1.294, 2.006], [6.018, 8.538, 4.012], [6.018, 2.846, 4.012], [2.006, 8.538, 4.012], [2.006, 2.846, 4.012], [0.0, 10.09, 4.012], [0.0, 4.398, 4.012], [4.012, 10.09, 4.012], [4.012, 4.398, 4.012], [0.0, 0.0, 6.018], [6.018, 6.986, 6.018], [0.0, 5.692, 6.018], [6.018, 1.294, 6.018], [4.012, 0.0, 6.018], [2.006, 6.986, 6.018], [4.012, 5.692, 6.018], [2.006, 1.294, 6.018], [3.97, 4.278, 7.819], [0.035, 4.282, 7.846], [8.009, 10.107, 8.081], [4.006, 10.144, 8.093], [6.006, 2.826, 7.995], [2.004, 8.492, 8.158], [5.988, 8.489, 8.16], [2.01, 2.702, 8.169], [3.921, 5.486, 9.799], [7.972, 5.544, 9.81], [5.932, 6.697, 10.109], [1.952, 6.752, 10.152], [8.006, 10.537, 10.47], [4.08, 10.684, 10.474], [6.318, 1.673, 10.444], [2.486, 1.943, 10.716], [6.001, 9.321, 11.108], [2.038, 9.47, 11.119], [3.978, 3.547, 11.209], [7.868, 3.688, 11.245], [2.209, 11.531, 12.016], [1.882, 3.609, 12.166], [6.149, 11.258, 12.172], [5.949, 7.468, 12.216], [1.972, 7.603, 12.24], [5.891, 3.634, 12.33], [0.104, 11.389, 13.359], [4.122, 11.362, 13.383], [7.965, 7.499, 13.412], [3.974, 7.52, 13.434], [1.945, 5.648, 13.464], [2.054, 9.545, 13.482], [6.062, 1.737, 13.52], [-0.065, 3.774, 13.54], [3.87, 3.778, 13.538], [5.965, 5.61, 13.523], [6.027, 9.374, 13.507], [2.019, 1.828, 13.555], [0.051, 9.469, 14.686], [4.023, 9.468, 14.722], [0.044, 1.853, 14.77], [4.028, 1.857, 14.758], [3.932, 5.639, 14.789], [-0.058, 5.64, 14.795], [1.948, 5.654, 16.016], [2.036, 1.85, 16.044], [2.026, 9.447, 16.021], [5.958, 5.65, 16.024], [6.04, 1.848, 16.021], [6.053, 9.442, 16.011], [0.01, 7.578, 16.034], [0.012, 3.743, 16.108], [0.025, 11.324, 16.044], [4.011, 7.567, 16.045], [4.021, 3.741, 16.105], [4.033, 11.338, 16.049], [6.024, 3.751, 17.329], [6.041, 11.327, 17.314], [6.023, 7.55, 17.317], [2.017, 3.758, 17.335], [2.026, 11.333, 17.325], [2.006, 7.55, 17.325], [0.009, 3.76, 18.599], [0.02, 11.326, 18.574], [0.004, 7.54, 18.576], [4.022, 3.759, 18.599], [4.037, 11.329, 18.574], [4.019, 7.54, 18.579], [6.028, 5.651, 18.64], [6.03, 1.846, 18.609], [6.03, 9.44, 18.634], [2.015, 5.654, 18.642], [2.019, 1.852, 18.616], [2.018, 9.441, 18.637], [4.023, 1.853, 19.861], [4.022, 9.436, 19.895], [4.021, 5.639, 19.911], [0.01, 1.852, 19.859], [0.01, 9.433, 19.9], [0.007, 5.639, 19.912], [6.031, 1.86, 21.099], [6.03, 9.448, 21.162], [6.027, 5.629, 21.177], [2.018, 1.859, 21.101], [2.019, 9.448, 21.163], [2.018, 5.629, 21.176], [4.023, 3.728, 21.221], [4.021, 11.353, 21.183], [4.025, 7.543, 21.175], [0.01, 3.726, 21.22], [0.009, 11.353, 21.18], [0.013, 7.542, 21.174]]}, "structure_relaxed_in_r2scan": {"lattice_angstrom": [[8.024, 0.0, 0.0], [0.0, 11.384, 0.0], [1.999, -5.542, 40.282]], "species": ["Co", "Co", "Co", "Co", "Co", "Co", "Si", "Si", "Si", "Si", "Si", "Si", "Si", "Si", "Si", "Si", "Si", "Si", "Co", "Co", "Co", "Co", "Co", "Co", "P", "P", "P", "P", "Al", "Al", "Al", "Al", "In", "In", "P", "P", "P", "P", "In", "In", "P", "P", "Al", "Al", "P", "Al", "Al", "P", "In", "In", "In", "In", "P", "P", "P", "P", "Al", "P", "Al", "P", "Al", "P", "Al", "P", "In", "In", "In", "In", "P", "P", "P", "P", "Al", "P", "Al", "P", "Al", "P", "Al", "P", "In", "In", "In", "In", "P", "P", "P", "P", "Al", "P", "Al", "P", "Al", "P", "Al", "P", "In", "In", "In", "In", "P", "P", "P", "P", "Al", "P", "Al", "P", "Al", "P", "Al", "P", "P", "P", "P", "P", "In", "In", "In", "In", "Al", "Al", "P", "P", "Al", "Al", "In", "P", "P", "P", "P", "P", "Co", "Co", "Co", "Co", "Co", "Co", "Si", "Si", "Si", "Si", "Si", "Si", "Si", "Si", "Si", "Si", "Si", "Si", "Co", "Co", "Co", "Co", "Co", "Co", "Si", "Si", "Si", "Si", "Si", "Si", "Si", "Si", "Si", "Si", "Si", "Si", "Co", "Co", "Co", "Co", "Co", "Co", "Si", "Si", "Si", "Si", "Si", "Si", "Si", "Si", "Si", "Si", "Si", "Si", "Co", "Co", "Co", "Co", "Co", "Co", "Si", "Si", "Si", "Si", "Si", "Si", "Si", "Si", "Si", "Si", "Si", "Si"], "cartesian_positions_angstrom": [[4.014, 5.559, -17.852], [8.032, 5.562, -17.85], [8.027, 9.259, -17.831], [4.018, 9.258, -17.832], [4.015, 1.707, -17.777], [0.023, 1.71, -17.778], [6.031, 1.785, -16.637], [2.018, 1.822, -16.619], [6.024, 5.549, -16.585], [2.013, 5.566, -16.556], [2.012, 9.296, -16.504], [6.024, 9.285, -16.496], [4.018, 7.418, -16.497], [8.029, 7.419, -16.495], [4.0, 3.68, -16.522], [0.021, 3.683, -16.519], [8.023, 11.091, -16.5], [4.017, 11.089, -16.499], [2.009, 11.314, -15.384], [6.021, 3.648, -15.363], [6.02, 11.306, -15.375], [2.013, 3.661, -15.323], [2.012, 7.428, -15.132], [6.023, 7.412, -15.124], [4.008, 7.198, -14.156], [8.038, 7.199, -14.155], [2.01, 1.75, -14.101], [6.021, 1.761, -14.087], [4.339, 4.83, -14.113], [7.694, 4.835, -14.111], [4.016, 0.302, -13.886], [8.025, 0.303, -13.887], [6.02, 8.606, -12.485], [2.009, 8.592, -12.456], [4.013, 10.2, -12.053], [8.027, 10.2, -12.054], [7.999, 4.27, -11.848], [4.041, 4.27, -11.848], [2.009, 2.806, -11.775], [6.02, 2.725, -11.706], [2.008, 7.087, -10.268], [6.02, 7.11, -10.271], [8.015, 5.803, -10.068], [4.024, 5.803, -10.068], [2.008, 1.2, -9.88], [4.004, 11.296, -9.946], [0.012, 11.296, -9.946], [6.02, 1.152, -9.817], [2.007, 8.466, -8.098], [6.019, 8.481, -8.098], [2.007, 2.901, -7.988], [6.019, 2.907, -7.977], [4.012, 4.466, -8.055], [0.002, 4.466, -8.055], [0.009, 10.009, -7.972], [4.005, 10.009, -7.971], [0.0, 0.0, -6.018], [6.018, 6.986, -6.018], [0.0, 5.692, -6.018], [6.018, 1.294, -6.018], [4.012, 0.0, -6.018], [2.006, 6.986, -6.018], [4.012, 5.692, -6.018], [2.006, 1.294, -6.018], [6.018, 8.538, -4.012], [6.018, 2.846, -4.012], [2.006, 8.538, -4.012], [2.006, 2.846, -4.012], [0.0, 10.09, -4.012], [0.0, 4.398, -4.012], [4.012, 10.09, -4.012], [4.012, 4.398, -4.012], [0.0, 0.0, -2.006], [6.018, 6.986, -2.006], [0.0, 5.692, -2.006], [6.018, 1.294, -2.006], [4.012, 0.0, -2.006], [2.006, 6.986, -2.006], [4.012, 5.692, -2.006], [2.006, 1.294, -2.006], [6.018, 8.538, 0.0], [6.018, 2.846, 0.0], [2.006, 8.538, 0.0], [2.006, 2.846, 0.0], [0.0, 10.09, 0.0], [0.0, 4.398, 0.0], [4.012, 10.09, 0.0], [4.012, 4.398, 0.0], [0.0, 0.0, 2.006], [6.018, 6.986, 2.006], [0.0, 5.692, 2.006], [6.018, 1.294, 2.006], [4.012, 0.0, 2.006], [2.006, 6.986, 2.006], [4.012, 5.692, 2.006], [2.006, 1.294, 2.006], [6.018, 8.538, 4.012], [6.018, 2.846, 4.012], [2.006, 8.538, 4.012], [2.006, 2.846, 4.012], [0.0, 10.09, 4.012], [0.0, 4.398, 4.012], [4.012, 10.09, 4.012], [4.012, 4.398, 4.012], [0.0, 0.0, 6.018], [6.018, 6.986, 6.018], [0.0, 5.692, 6.018], [6.018, 1.294, 6.018], [4.012, 0.0, 6.018], [2.006, 6.986, 6.018], [4.012, 5.692, 6.018], [2.006, 1.294, 6.018], [3.968, 4.286, 7.843], [0.03, 4.295, 7.871], [8.021, 10.095, 8.091], [4.012, 10.126, 8.102], [6.003, 2.829, 7.98], [2.012, 8.484, 8.128], [6.0, 8.478, 8.134], [2.007, 2.719, 8.137], [3.933, 5.512, 9.813], [7.982, 5.542, 9.848], [5.946, 6.718, 10.106], [1.961, 6.779, 10.141], [8.023, 10.578, 10.489], [4.105, 10.691, 10.486], [6.319, 1.692, 10.446], [2.507, 1.958, 10.694], [6.045, 9.35, 11.145], [2.062, 9.501, 11.134], [3.98, 3.548, 11.208], [7.922, 3.626, 11.229], [2.237, 11.553, 12.018], [1.915, 3.63, 12.158], [6.147, 11.284, 12.187], [5.98, 7.49, 12.233], [1.974, 7.617, 12.247], [5.914, 3.674, 12.273], [0.115, 11.388, 13.366], [4.124, 11.363, 13.395], [7.993, 7.517, 13.446], [3.989, 7.536, 13.446], [1.954, 5.654, 13.464], [2.063, 9.57, 13.491], [6.019, 1.8, 13.504], [-0.05, 3.773, 13.522], [3.912, 3.769, 13.532], [5.968, 5.61, 13.511], [6.041, 9.397, 13.524], [1.994, 1.864, 13.547], [0.064, 9.489, 14.692], [4.035, 9.478, 14.726], [0.011, 1.847, 14.743], [3.995, 1.847, 14.748], [3.948, 5.65, 14.781], [-0.049, 5.644, 14.79], [1.955, 5.675, 16.007], [2.003, 1.85, 16.036], [2.036, 9.45, 16.016], [5.968, 5.668, 16.014], [6.019, 1.851, 16.01], [6.059, 9.45, 16.01], [-0.003, 7.572, 16.043], [-0.003, 3.732, 16.091], [0.004, 11.344, 16.058], [4.0, 7.566, 16.051], [4.013, 3.738, 16.091], [4.013, 11.349, 16.063], [6.016, 3.758, 17.314], [6.022, 11.333, 17.316], [6.013, 7.563, 17.316], [2.009, 3.767, 17.317], [2.009, 11.332, 17.329], [1.999, 7.562, 17.322], [-0.001, 3.772, 18.591], [0.002, 11.326, 18.577], [-0.007, 7.548, 18.583], [4.012, 3.772, 18.59], [4.019, 11.329, 18.58], [4.01, 7.55, 18.588], [6.015, 5.658, 18.634], [6.019, 1.855, 18.61], [6.015, 9.445, 18.643], [1.998, 5.663, 18.637], [2.011, 1.863, 18.615], [2.005, 9.445, 18.646], [4.017, 1.864, 19.864], [4.011, 9.441, 19.926], [4.008, 5.65, 19.917], [0.004, 1.858, 19.859], [-0.003, 9.438, 19.913], [-0.005, 5.651, 19.918], [6.027, 1.872, 21.094], [6.021, 9.471, 21.172], [6.016, 5.644, 21.171], [2.009, 1.874, 21.095], [1.996, 9.476, 21.172], [2.003, 5.648, 21.171], [4.011, 3.742, 21.219], [4.009, 11.367, 21.194], [4.017, 7.538, 21.193], [-0.003, 3.736, 21.217], [-0.001, 11.357, 21.185], [0.005, 7.54, 21.192]]}}], "notes_on_the_results": {"notes": ["the search could add or remove atoms at the chemical potentials given, as if from a reservoir, and the interface energy includes what that gained; had the two crystals been their only source, with pure elements left over or the alloy's proportions shifted, the same cells would give 1.88 J/m², or less if those elements reacted in turn"]}, "run_times": ["structure search with the learned potential PET-MAD (204 atoms): 863 s on 16 vCPUs (AMD EPYC).", "r²SCAN relaxation in our DFT code (204 atoms): 355 s on 16 vCPUs (AMD EPYC).", "r²SCAN single point in our DFT code (204 atoms): 1,328 s on 16 vCPUs (AMD EPYC)."]}